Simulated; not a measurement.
{"material": "amorphous SiO₂/largely crystalline HfO₂ with an oxide layer of 50% La and 50% W, at 10.9×10¹⁴ cations/cm²", "family": "thinner and thicker dipole layers between amorphous silica and largely crystalline hafnia", "design": {"dopant": "W", "codopant": "La", "share": 50, "cations": 12}, "added_cations_1e14_per_cm2": {"La": 5.44, "W": 5.44}, "method": "Learned potentials made this structure. NEP89 quenched the two films, and PET-MAD relaxed them, and then, with every mass set to 25 u, melted the middle of the stack at 5000 K, held it at 3200 K for 4.5 ps, cooled it to 1400 K in 9 ps and then to 100 K, and relaxed it. r²SCAN at 500 eV (PAW, Γ point, dipole correction) then relaxed it for up to 12 steps, towards 0.12 eV/Å. Atoms tagged 0 stayed where the potentials put them, and those tagged 2 moved as one body. The undoped stacks' and crystalline oxides' values were calculated beforehand in the DFT code, with the same PAW files. A threshold shift is the vacuum step of a blank, which is the same stack with a layer of HfO₂, less this stack's. The blank's layer has as many cations as this one. What HSE06 adds to the blank is taken from a blank with eight. No cell was tested for whether bonds still join the silica to the hafnia.", "check_against_measurements": "At this dose the method failed its check. With La, Al and Y, mean shifts from the blank were 0.37 V off, where predicting no shift gives 0.29, though the three came out in the measured order. From the stack with no layer, which wasn't the check's zero, they were 0.20 V off. The measured values were interpolated or scaled from other doses, and the other elements and quantities are unchecked at this one. Measured with La alone, in other stacks: −55 mV for each 10¹⁴/cm² (Suarez-Segovia et al., IEEE Electron Device Letters), and −0.35 V from a cap of unknown dose (Sato et al., VLSI Symposium 2008). No measured shift was compared for W.", "limits": "There is no silicon channel, gate metal or fixed charge, and the layer was put at the interface by hand. The potentials have no explicit long-range electrostatics. PET-MAD's energies favour large dipoles more than r²SCAN's do, so it probably exaggerates differences between layers. The slab's free faces can set its gap. The melt's height is fixed by an assumed volume for each oxide, which the added thickness mostly repeats.", "note": "This is one small glass. Its step scatters from glass to glass by 0.6 to 1.2 V, depending on the layer, so only the mean of many is a prediction. A state's shares are as the DFT code divides it among the atoms, and another division would give other shares.", "zero_of_the_shifts": "The blank only adds HfO₂ to HfO₂, which should shift nothing, yet its vacuum step lies 0.41 ± 0.05 V from that of the stack with no layer, for an unknown cause. So the zero of these shifts is unsure by about that much, and those from the blank were mostly more negative than the measured ones.", "threshold_shift_of_all_cells_V": {"mean": -0.725, "standard_error": 0.071, "cells": 125, "mean_from_the_stack_with_no_layer": -0.318}, "r2SCAN": {"vacuum_step_hafnia_less_silica_eV": -1.376, "slab_gap_eV": 3.521, "highest_filled_state_shares": {"Si": 0.0, "O": 0.96, "Hf": 0.04, "W": 0.0, "La": 0.0}, "lowest_empty_state_shares": {"Si": 0.0, "O": 0.37, "Hf": 0.03, "W": 0.58, "La": 0.02}, "threshold_shift_V": -0.446, "largest_force_left_eV_per_angstrom": 0.06, "dopants": {"La": {"effective_coordination_number": 5.66, "oxygen_bond_angstrom": 2.437, "share_of_its_oxygens_on_Si": 0.3, "share_of_its_oxygens_on_Hf": 0.37}, "W": {"effective_coordination_number": 4.51, "oxygen_bond_angstrom": 1.837, "share_of_its_oxygens_on_Si": 0.04, "share_of_its_oxygens_on_Hf": 0.46}}, "Si_O_Si_bridges": 44, "oxygens_on_one_Si": 8, "O_O_bonds": 0}, "structure_from_the_learned_potentials": {"cell_angstrom": [10.5, 10.5, 32.0], "elements": "Si Si Si O O O O O Si O O O O O O O O O Si O Si O O O Si O O O O O Si O Si O O Si Si O Si Si Si O O O Si O O O Si O O Si O Si Si O O O O O O O O Si O O O Si Si O Si Si Hf O O Hf Hf O Hf O O O O O O Hf O Hf O Hf Hf O O Hf Hf O O O O Hf O O Hf O O O O Hf Hf Hf O Hf O O O O O Hf O O O O O Hf O Hf Hf O Hf O O O Hf O Hf O O O O O Hf O O O O O O O O W La W O O O O O La O La W O O O O O O La O W W La O O O O O W O O O O La", "tags": "101000110010010110110100101010110101100011110110011011010001100101011000122122212221121222221212122211121121112211112121112121221111222221211121111111111111111111111111111111111111111", "positions_angstrom": [[4.916, 8.306, 11.247], [5.356, 6.507, 5.91], [5.488, 1.66, 9.257], [4.18, 5.397, 5.749], [1.628, 4.806, 5.677], [1.114, 8.47, 7.844], [4.611, 2.452, 10.388], [4.972, 4.15, 12.301], [8.049, 5.33, 6.121], [6.78, 2.412, 8.574], [0.512, 8.924, 15.16], [6.089, 2.103, 6.057], [2.906, 4.525, 7.973], [5.85, 1.509, 12.442], [0.042, 10.028, 6.045], [8.275, 2.885, 11.325], [7.077, 5.242, 11.214], [6.75, 5.894, 5.316], [3.133, 5.541, 9.207], [5.855, 9.319, 12.092], [1.043, 8.726, 6.251], [5.568, 8.01, 9.788], [2.514, 9.02, 5.692], [9.442, 9.755, 8.378], [0.759, 1.602, 9.566], [4.476, 9.098, 7.596], [3.459, 8.954, 10.931], [7.927, 3.803, 6.63], [6.104, 7.559, 19.189], [8.487, 1.21, 6.826], [8.456, 4.423, 10.87], [2.056, 0.686, 9.981], [0.017, 8.71, 9.001], [1.558, 4.294, 12.608], [3.513, 2.834, 6.036], [10.135, 9.148, 20.627], [9.141, 1.522, 11.728], [0.571, 7.324, 5.591], [4.574, 1.642, 6.409], [4.758, 7.742, 8.43], [4.635, 2.509, 12.033], [9.976, 1.09, 10.416], [6.131, 0.4, 10.061], [3.355, 3.783, 16.74], [0.358, 5.767, 6.03], [0.972, 3.133, 10.106], [0.823, 8.987, 10.358], [5.62, 6.753, 7.492], [9.351, 6.058, 8.556], [3.416, 2.258, 13.022], [8.845, 4.746, 9.356], [4.083, 9.208, 6.015], [4.57, 5.218, 9.951], [1.003, 4.419, 11.117], [9.804, 0.37, 7.249], [9.658, 7.372, 9.4], [4.896, 7.964, 5.29], [0.142, 5.61, 7.651], [4.504, 1.344, 8.013], [8.074, 0.316, 11.962], [1.887, 5.499, 10.263], [0.369, 1.413, 7.953], [4.37, 0.25, 5.591], [5.439, 5.378, 11.315], [9.456, 5.36, 5.295], [9.901, 4.858, 11.595], [3.315, 7.041, 8.596], [2.068, 9.841, 10.956], [6.492, 0.249, 11.649], [8.207, 6.273, 7.442], [3.06, 4.377, 6.349], [7.349, 2.369, 7.038], [6.223, 7.618, 21.401], [9.871, 5.228, 26.653], [6.374, 8.034, 26.709], [4.605, 10.198, 22.613], [1.124, 9.186, 26.278], [9.873, 10.478, 26.655], [8.122, 3.935, 26.282], [4.36, 10.175, 18.233], [1.123, 7.716, 24.887], [1.121, 5.191, 24.695], [2.872, 5.228, 26.649], [10.0, 6.262, 15.046], [9.81, 9.202, 22.251], [2.873, 1.352, 25.179], [7.566, 3.866, 17.165], [8.125, 9.185, 26.282], [6.37, 2.785, 26.71], [6.372, 1.349, 25.184], [1.122, 3.936, 26.277], [8.12, 2.464, 24.896], [6.288, 6.36, 23.059], [2.874, 6.602, 25.179], [8.143, 5.204, 22.535], [4.631, 10.441, 24.696], [4.587, 8.821, 21.136], [2.874, 8.038, 26.705], [4.628, 5.192, 24.697], [4.623, 3.935, 26.28], [2.896, 3.838, 22.825], [2.828, 6.347, 22.991], [1.26, 10.248, 22.645], [8.123, 7.715, 24.893], [2.566, 2.376, 18.867], [6.846, 1.085, 19.265], [8.122, 5.188, 24.699], [6.128, 0.154, 17.377], [8.007, 10.288, 22.543], [2.896, 2.459, 21.365], [4.625, 7.716, 24.891], [9.87, 1.349, 25.182], [2.881, 1.115, 23.069], [4.491, 3.618, 20.778], [8.382, 6.541, 18.062], [2.836, 9.025, 22.84], [8.122, 10.439, 24.7], [6.215, 2.261, 21.214], [6.372, 5.226, 26.656], [6.406, 9.076, 22.88], [9.412, 2.766, 19.232], [10.087, 1.135, 22.998], [1.121, 10.441, 24.695], [10.09, 2.054, 21.103], [9.876, 8.037, 26.705], [2.9, 7.582, 21.257], [4.626, 9.186, 26.28], [1.12, 2.464, 24.888], [1.08, 5.038, 22.49], [8.026, 1.37, 17.003], [6.26, 1.086, 23.02], [9.907, 6.19, 23.078], [6.374, 6.599, 25.183], [4.623, 2.466, 24.89], [9.872, 6.6, 25.181], [6.373, 10.476, 26.658], [2.874, 10.478, 26.648], [1.159, 3.51, 20.993], [2.871, 2.788, 26.703], [1.475, 1.003, 21.02], [4.631, 4.942, 22.548], [7.78, 9.332, 17.81], [9.873, 2.787, 26.707], [0.758, 6.916, 17.444], [0.572, 3.939, 17.576], [3.147, 8.02, 19.134], [6.437, 3.852, 22.491], [1.287, 8.961, 20.825], [6.04, 1.0, 15.441], [7.79, 2.494, 18.465], [3.301, 4.315, 14.285], [4.153, 8.122, 17.525], [4.414, 6.365, 17.28], [10.089, 1.813, 13.002], [7.671, 9.031, 20.69], [5.589, 8.799, 16.603], [7.83, 6.309, 20.907], [10.268, 5.566, 19.165], [1.814, 10.177, 12.483], [10.089, 4.082, 14.109], [6.696, 2.678, 15.71], [2.785, 8.564, 16.512], [8.106, 1.472, 21.425], [5.544, 3.841, 15.073], [9.722, 7.92, 19.669], [9.503, 3.873, 21.973], [5.706, 2.365, 17.508], [2.156, 10.346, 18.862], [6.893, 3.618, 19.718], [0.853, 7.246, 15.685], [7.853, 7.99, 18.944], [5.008, 4.46, 18.498], [1.558, 1.038, 16.854], [4.975, 6.816, 11.976], [9.954, 0.091, 19.95], [4.521, 1.083, 21.089], [1.354, 6.181, 20.854], [1.89, 2.832, 17.192], [2.209, 6.379, 14.893], [4.569, 6.262, 21.028], [8.117, 2.945, 14.655], [1.411, 2.997, 15.194], [1.243, 0.625, 14.304]]}, "structure_after_r2SCAN": {"cell_angstrom": [10.5, 10.5, 32.0], "elements": "Si Si Si O O O O O Si O O O O O O O O O Si O Si O O O Si O O O O O Si O Si O O Si Si O Si Si Si O O O Si O O O Si O O Si O Si Si O O O O O O O O Si O O O Si Si O Si Si Hf O O Hf Hf O Hf O O O O O O Hf O Hf O Hf Hf O O Hf Hf O O O O Hf O O Hf O O O O Hf Hf Hf O Hf O O O O O Hf O O O O O Hf O Hf Hf O Hf O O O Hf O Hf O O O O O Hf O O O O O O O O W La W O O O O O La O La W O O O O O O La O W W La O O O O O W O O O O La", "tags": "101000110010010110110100101010110101100011110110011011010001100101011000122122212221121222221212122211121121112211112121112121221111222221211121111111111111111111111111111111111111111", "positions_angstrom": [[4.91, 8.333, 11.243], [5.356, 6.507, 5.91], [5.479, 1.676, 9.263], [4.18, 5.397, 5.749], [1.628, 4.806, 5.677], [1.114, 8.47, 7.844], [4.593, 2.481, 10.381], [4.988, 4.182, 12.28], [8.049, 5.33, 6.121], [6.78, 2.412, 8.574], [0.506, 9.28, 15.007], [6.089, 2.103, 6.057], [2.906, 4.525, 7.973], [5.742, 1.502, 12.46], [0.042, 10.028, 6.045], [8.218, 2.921, 11.288], [7.054, 5.298, 11.147], [6.75, 5.894, 5.316], [3.11, 5.551, 9.193], [5.863, 9.327, 12.093], [1.043, 8.726, 6.251], [5.566, 8.01, 9.789], [2.514, 9.02, 5.692], [9.442, 9.755, 8.378], [0.733, 1.624, 9.571], [4.476, 9.098, 7.596], [3.466, 8.994, 10.91], [7.927, 3.803, 6.63], [6.034, 8.114, 19.065], [8.487, 1.21, 6.826], [8.416, 4.446, 10.83], [2.038, 0.714, 9.96], [0.017, 8.71, 9.001], [1.531, 4.457, 12.552], [3.513, 2.834, 6.036], [10.05, 9.62, 20.511], [9.119, 1.598, 11.748], [0.571, 7.324, 5.591], [4.574, 1.642, 6.409], [4.758, 7.742, 8.43], [4.589, 2.557, 12.029], [9.954, 1.126, 10.437], [6.114, 0.425, 10.083], [3.301, 4.286, 16.638], [0.358, 5.767, 6.03], [0.952, 3.162, 10.103], [0.827, 8.998, 10.354], [5.62, 6.753, 7.492], [9.351, 6.058, 8.556], [3.341, 2.393, 13.009], [8.838, 4.731, 9.319], [4.083, 9.208, 6.015], [4.535, 5.222, 9.947], [0.957, 4.479, 11.066], [9.804, 0.37, 7.249], [9.66, 7.37, 9.402], [4.896, 7.964, 5.29], [0.142, 5.61, 7.651], [4.504, 1.344, 8.013], [8.039, 0.405, 12.013], [1.829, 5.549, 10.196], [0.369, 1.413, 7.953], [4.37, 0.25, 5.591], [5.426, 5.409, 11.285], [9.456, 5.36, 5.295], [9.857, 4.908, 11.544], [3.315, 7.041, 8.596], [2.067, 9.871, 10.934], [6.464, 0.284, 11.675], [8.207, 6.273, 7.442], [3.06, 4.377, 6.349], [7.349, 2.369, 7.038], [6.15, 8.134, 21.271], [9.799, 5.711, 26.517], [6.303, 8.518, 26.572], [4.529, 10.698, 22.48], [1.053, 9.669, 26.141], [9.801, 10.961, 26.518], [8.05, 4.418, 26.146], [4.32, 10.639, 18.11], [1.051, 8.199, 24.75], [1.05, 5.675, 24.559], [2.8, 5.711, 26.512], [10.047, 6.595, 14.866], [9.746, 9.671, 22.141], [2.801, 1.835, 25.042], [7.564, 4.325, 17.0], [8.053, 9.668, 26.145], [6.298, 3.268, 26.573], [6.3, 1.832, 25.048], [1.05, 4.419, 26.14], [8.049, 2.948, 24.759], [6.212, 6.864, 22.92], [2.802, 7.085, 25.042], [8.072, 5.714, 22.386], [4.559, 10.924, 24.56], [4.512, 9.323, 21.012], [2.802, 8.521, 26.568], [4.556, 5.675, 24.561], [4.551, 4.419, 26.143], [2.835, 4.336, 22.711], [2.756, 6.841, 22.849], [1.184, 10.729, 22.514], [8.052, 8.198, 24.756], [2.516, 2.903, 18.778], [6.784, 1.56, 19.146], [8.05, 5.672, 24.562], [6.072, 0.634, 17.236], [7.942, 10.774, 22.402], [2.82, 2.956, 21.254], [4.554, 8.199, 24.754], [9.799, 1.833, 25.045], [2.807, 1.603, 22.94], [4.421, 4.117, 20.678], [8.31, 7.031, 17.919], [2.761, 9.514, 22.705], [8.05, 10.923, 24.563], [6.15, 2.758, 21.092], [6.3, 5.709, 26.519], [6.333, 9.581, 22.752], [9.343, 3.242, 19.103], [10.007, 1.618, 22.862], [1.049, 10.924, 24.558], [10.008, 2.542, 20.969], [9.804, 8.52, 26.568], [2.827, 8.077, 21.111], [4.555, 9.669, 26.143], [1.049, 2.948, 24.751], [1.023, 5.542, 22.358], [7.944, 1.842, 16.868], [6.183, 1.585, 22.884], [9.845, 6.676, 22.937], [6.302, 7.082, 25.046], [4.552, 2.95, 24.753], [9.8, 7.084, 25.044], [6.302, 10.959, 26.521], [2.802, 10.962, 26.511], [1.072, 3.994, 20.914], [2.799, 3.271, 26.566], [1.414, 1.492, 20.892], [4.566, 5.442, 22.412], [7.727, 9.817, 17.689], [9.801, 3.27, 26.57], [0.754, 7.302, 17.281], [0.494, 4.372, 17.416], [3.073, 8.53, 19.003], [6.373, 4.361, 22.348], [1.206, 9.439, 20.704], [5.896, 1.541, 15.354], [7.714, 2.96, 18.34], [3.286, 4.704, 14.163], [4.113, 8.63, 17.396], [4.405, 6.873, 17.209], [10.079, 1.984, 12.986], [7.641, 9.525, 20.58], [5.531, 9.312, 16.44], [7.754, 6.832, 20.756], [10.215, 6.032, 19.003], [1.828, 10.242, 12.449], [10.066, 4.364, 14.065], [6.642, 3.194, 15.61], [2.758, 8.999, 16.341], [8.029, 1.965, 21.302], [5.503, 4.391, 15.012], [9.67, 8.406, 19.523], [9.373, 4.376, 21.776], [5.667, 2.883, 17.427], [2.115, 10.842, 18.784], [6.836, 4.113, 19.581], [0.87, 7.615, 15.515], [7.798, 8.472, 18.82], [4.884, 4.945, 18.422], [1.566, 1.478, 16.779], [4.936, 6.831, 11.967], [9.879, 0.576, 19.857], [4.449, 1.584, 20.957], [1.304, 6.655, 20.704], [1.852, 3.292, 17.078], [2.262, 6.775, 14.737], [4.507, 6.759, 20.883], [8.003, 3.365, 14.462], [1.44, 3.384, 15.101], [1.453, 0.962, 14.178]]}, "run_times": ["melt and quench of 2 cells with the learned potential PET-MAD, 64 runs (183 atoms): 2,870 to 6,989 s each on 4 vCPUs (AMD EPYC, Intel Xeon).", "r²SCAN relaxation, 127 runs (183 atoms): 169 to 1,057 s each on 16 vCPUs (AMD EPYC, Intel Xeon).", "HSE06 single point, 3 runs (183 atoms): 567 to 1,254 s each on 16 vCPUs (AMD EPYC, Intel Xeon)."]}